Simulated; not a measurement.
{"formula": "CaTe", "space_group": "Pm-3m", "property": "refractive index and optical absorption", "method": {"name": "r²SCAN with spin–orbit coupling, by independent particles, with the shift that would give HSE06's gap without the coupling, and without excitons, local fields or phonons", "program": "dft", "known_error": "In our tests it missed 15 measured gaps of compounds of Tl, Pb or Bi by 0.4 eV on average, mostly too low, and eight refractive indices were 4% too high."}, "notes": ["Each transition is smeared by 0.1 eV, which limits how well an onset is placed.", "The remaining notes are on the crystal's structure and ground state.", "A real form can lie above another if it is made at high pressure or temperature. DFT can also misrank two forms, as r²SCAN puts rutile above anatase, and hcp Co above bcc.", "The ground state's two gaps alone don't show whether spin–orbit coupling has inverted the bands."], "caution": "Some of these results are doubtful; see the notes after them.", "values": {"refractive_index_at_long_wavelengths": 2.87, "electronic_permittivity": 8.25, "refractive_index_at_589_nm": 3.44, "abbe_number": null, "onset_of_direct_absorption_at_1_per_μm_eV": 1.84, "onset_above_band_gap_eV": 1.48, "onset_of_direct_absorption_at_10_per_μm_eV": 2.29, "direct_absorption_at_589_nm_per_μm": 6.5, "efficiency_of_an_ideal_solar_cell_0.5_μm_thick_by_direct_absorption_percent": 2.5}, "structure": {"cell": {"a": 3.897}, "sites": [["Ca", "1a", 0, 0, 0], ["Te", "1b", 0.5, 0.5, 0.5]], "relaxed_in": "r²SCAN+rVV10", "starting_structure": "a calculated one from the Materials Project"}, "ground_state": {"method": "r²SCAN+rVV10", "program": "dft", "energy_above_hull_meV_per_atom": 348, "magnetic_order": "none"}, "notes_on_the_results": {"notes": ["Every transition is moved up by 0.15 eV, which without the coupling would make the least direct gap 0.37 eV, as in HSE06. The coupling leaves r²SCAN's least direct gap as it is. It leaves r²SCAN's band gap as it is, so the band gap is taken as the 0.37 eV in HSE06.", "Direct absorption that is under 1 per μm, but can still matter in a thick piece, begins at the least direct gap of 0.36 eV. The absorption at 589 nm is rough: near that height above the edge, a sum on this k-mesh without the coupling can give over three times the converged absorption. The absorption that is given below without the coupling is the converged one.", "Up to 7 eV, the mean ε₂, smoothed by 0.1 eV, has a peak of 16 at 4.6 eV.", "Light of 589 nm lies above the direct gap, so the index there is the real part of a complex one, which we haven't tested and which can change fast with the wavelength. The index rises by 0.1227 from 656 to 486 nm, for an Abbe number of 19.9, which doesn't count, since the crystal absorbs at or near those wavelengths.", "Sunlight (AM1.5G) offers 67.4 mA/cm² above the band gap of 0.36 eV, of which a film 500 nm thick on a mirror, with no reflection at its front, absorbs 25.8. With only the radiative loss of a perfect absorber with that gap, a film's efficiency would be 2.5%.", "Without the coupling, by the same functional and shift, absorption would reach 1 per μm at 2.07 eV, which is 1.70 eV above its band gap of 0.37 eV; at 589 nm the absorption would be 0.53 per μm and the index 3.54; a film's efficiency would be 1.5%.", "The onsets share the error of HSE06's gap. In our tests on 27 semiconductors to which it gave under 1 eV, HSE06 missed the measured gap by 0.2 eV on average.", "The remaining notes are on the crystal's structure and ground state.", "The crystal lies 348 meV per atom above another structure of this formula, a measured one (COD 9008608) in space group Fm-3m.", "In r²SCAN+rVV10, a gap as narrow as this crystal's is often half the real one, or less."]}, "run_times": {"this_property": ["r²SCAN single point, 2 runs (2 atoms): 2 s (128 k-points) and 4 s (686 k-points) on 4 vCPUs (Intel Xeon 6975P-C).", "r²SCAN single point with band energies, 3 runs (2 atoms, 500 k-points): from 2 s (bands at 87 k-points) to 4 s (bands at 4 k-points) on 4 vCPUs, summing to 9 s.", "HSE06 single point (2 atoms, 256 k-points): 5 s on 16 vCPUs (AMD EPYC).", "HSE06 single point with band energies, 2 runs (2 atoms, 256 k-points, bands at 4 k-points): 6 to 10 s each on 16 vCPUs (AMD EPYC).", "r²SCAN+SOC single point with band energies (2 atoms, 256 k-points, with a search for the band edges over many further k-points): 6 s on 4 vCPUs (AMD EPYC).", "r²SCAN+SOC ground state and band symmetries (2 atoms, 8×8×8 k-mesh): 7 s on 16 vCPUs (AMD EPYC).", "r²SCAN+SOC single point with independent-particle optics (2 atoms, 500 k-points, 62,500-point k-mesh for the optics, 34 empty bands): 2.5 min on 16 vCPUs (AMD EPYC).", "r²SCAN single point with independent-particle optics, 2 runs (2 atoms, 17 empty bands): 10 s (9×9×9 k-mesh, k·p interpolation between the k-points) and 55 s (500 k-points, 62,500-point k-mesh for the optics) on 4 vCPUs (AMD EPYC).", "Together these used 52 vCPU-minutes."]}}